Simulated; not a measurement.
{"formula": "Pd6Cu5Ge", "space_group": "Immm", "property": "Bader charges", "method": {"name": "r²SCAN, with Bader's analysis of the density", "program": "our DFT code", "known_error": "In our tests on over 100 crystals, our DFT code's and VASP's mean charges of an element differed by 0.01 e in the median, and by about 0.3 e at most, in perchlorates, where our DFT code's match a calculation with all the electrons."}, "notes": ["A Bader charge is not an oxidation state: in a salt it's usually smaller, and in an alloy it also counts how the atoms share the space.", "Our own script averages the atoms' charges, and gives any maximum of the density on a bond between two like atoms of a non-metal or metalloid to those atoms.", "Electrons between the atoms, as in an electride, count as an atom's unless the density has a maximum there."], "values": {"mean_charges_e": {"Pd": -0.29, "Cu": 0.23, "Ge": 0.54}, "mean_basin_volumes_Å3": {"Pd": 15.6, "Cu": 11.0, "Ge": 12.2}}, "structure": {"cell": {"a": 4.231, "b": 6, "c": 12.656}, "sites": [["Pd", "4g", 0, 0.2578, 0], ["Pd", "8l", 0, 0.2447, 0.3373], ["Cu", "2b", 0, 0.5, 0.5], ["Cu", "4i", 0, 0, 0.1669], ["Cu", "4j", 0.5, 0, 0.3241], ["Ge", "2c", 0.5, 0.5, 0]], "relaxed_in": "r²SCAN", "starting_structure": "a calculated one from the Alexandria database"}, "ground_state": {"method": "r²SCAN", "program": "our DFT code", "energy_above_hull_meV_per_atom": 0, "magnetic_order": "none"}, "run_times": {"this_property": ["Our DFT code, r²SCAN single point with Bader charges (12 atoms, 540 k-points): 2.2 min on 4 vCPUs (Intel Xeon)."]}}